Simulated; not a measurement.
{"formula": "SrPtGe", "space_group": "P-6m2", "property": "relaxed structure and formation energy", "method": {"name": "r²SCAN", "program": "our DFT code", "known_error": "On alloys and other crystals with few anions or none in our tests, it missed measured formation enthalpies by 0.05 eV per atom and volumes by 1.5% on average. Its competing phases and elements may have used any of our builds. Put on one zero, their energies agreed within 0.13 meV per atom in nine of ten, but about one magnetic run in fifty ended in another state."}, "notes": ["A learned potential took the relaxation's first steps, and DFT finished it. No distortion of lower symmetry was looked for, except any that an order of spins or orbitals brings, so the crystal may be unstable against one.", "The values with spin–orbit coupling rest on a further run, with no atom moved. All the others leave it out. In our tests on six compounds, our DFT code and VASP differed by 0.01 eV per atom on average in the coupling's effect on the formation energy.", "The hull is built from a list of measured and predicted phases of these elements, in the same method. Most of those were relaxed by a learned potential and then loosely by DFT, which in a few left the potential's cell as it was.", "In our tests the cohesive energies of 22 transition metals missed by 0.4 eV per atom on average, and a compound carries its elements' errors in proportion.", "The states at the Fermi level are averaged over about 0.1 eV.", "The formation energy is relative to fcc Sr (ferromagnetic in r²SCAN, unlike the real metal; the moments lower that metal by about 8 meV per Sr atom), fcc Pt and diamond Ge."], "values": {"formation_energy_eV_per_atom": -0.911, "energy_above_hull_meV_per_atom": 85, "cohesive_energy_eV_per_atom": 4.7, "band_gap_eV": 0.0, "states_at_fermi_level_per_eV_per_atom": 0.72, "unenhanced_sommerfeld_coefficient_mJ_per_K2_per_mol_of_atoms": 1.69, "density_g_per_cm3": 8.15, "volume_Å3_per_atom": 24.12, "magnetic_order": "none", "formation_energy_with_spin_orbit_eV_per_atom": -0.892, "band_gap_with_spin_orbit_eV": 0.0, "states_at_fermi_level_with_spin_orbit_per_eV_per_atom": 0.72, "dimensions_of_bonding": 3, "is_polar": false, "nearest_neighbours_Å": {"Pt–Ge": 2.46, "Sr–Pt": 3.37}, "neighbours": {"Sr": "6 Pt at 3.37 Å and 6 Ge at 3.37 Å", "Pt": "3 Ge at 2.46 Å and 6 Sr at 3.37 Å", "Ge": "3 Pt at 2.46 Å and 6 Sr at 3.37 Å"}, "lowest_mixture_of_other_formulas": [{"formula": "Sr3Pt4Ge4", "space_group": "Immm", "share_of_atoms": 0.367, "formation_energy_eV_per_atom": -0.895, "structure_is_from": "OQMD"}, {"formula": "Sr2Pt2Ge", "space_group": "Fdd2", "share_of_atoms": 0.333, "formation_energy_eV_per_atom": -0.941, "structure_is_by_analogy": true}, {"formula": "Sr3Pt2Ge4", "space_group": "C2/m", "share_of_atoms": 0.3, "formation_energy_eV_per_atom": -0.866, "structure_is_from": "Alexandria"}], "energy_above_that_mixture_meV_per_atom": -9}, "structure": {"cell": {"a": 4.263, "c": 4.598}, "sites": [["Sr", "1a", 0, 0, 0], ["Pt", "1d", "1/3", "2/3", 0.5], ["Ge", "1f", "2/3", "1/3", 0.5]], "relaxed_in": "r²SCAN", "before_relaxation": {"source": "a calculated one from the Alexandria database", "space_group": "P-6m2", "cell": {"a": 4.319, "c": 4.543}, "sites": [["Sr", "1a", 0, 0, 0], ["Pt", "1d", "1/3", "2/3", 0.5], ["Ge", "1f", "2/3", "1/3", 0.5]]}}, "notes_on_the_results": {"notes": ["The crystal lies 85 meV per atom above another structure of this formula, one from the Materials Project in space group P2_13. That structure has a formation energy of −0.996 eV per atom and 24.2 Å³ per atom, and is listed with 12 atoms in its primitive cell. On its own mesh of k-points, that structure's gap is zero in r²SCAN. The Materials Project or the COD lists a sample in that space group.", "No lower state came from starting with parallel or opposed spins. The first, coarse run had moments, which died in the relaxation."]}, "run_times": {"relaxation_and_ground_state": ["The learned potential PET-MAD, first guess at the structure, which DFT may not use (3 atoms): 9 s on 4 vCPUs (AMD EPYC).", "Our DFT code, r²SCAN single point, 8 runs: from 6 s (3 atoms, 8×8×8 k-mesh, light settings) to 34 s (6 atoms, 256 k-points, spin-polarised, light settings) on 4 vCPUs (Intel Xeon), summing to 1.9 min.", "Our DFT code, r²SCAN relaxation, 2 runs (3 atoms, 648 k-points, spin-polarised, 5 steps): 22 to 40 s each on 4 vCPUs (Intel Xeon).", "Our DFT code, r²SCAN relaxation (3 atoms, 3,840 k-points, 5 steps): 5 s on 16 vCPUs (AMD EPYC).", "Our DFT code, r²SCAN single point with band energies (3 atoms, 9×9×9 k-mesh, bands at 248 k-points): 17 s on 4 vCPUs (Intel Xeon).", "Our DFT code, r²SCAN single point with density of states (3 atoms, 2,548 k-points): 26 s on 4 vCPUs (Intel Xeon).", "Our DFT code, r²SCAN+SOC single point with density of states (3 atoms, 2,548 k-points): 26 s on 16 vCPUs (Intel Xeon).", "Together these used 23 vCPU-minutes."]}}